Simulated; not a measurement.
{"formula": "PtAs2", "space_group": "Pa-3", "property": "sound speeds, the Debye temperature, and rough estimates of the thermal conductivity", "method": {"name": "Christoffel's equation for sound, starting from the crystal as relaxed in r²SCAN+rVV10", "program": "dft", "run_in": "r²SCAN+rVV10", "by_quantity": ["Debye temperature, longitudinal speed of sound, transverse speed of sound: r²SCAN+rVV10, from the elastic constants"], "in_general": "The elastic constants, from strained cells in the ground state's own method, give the speeds and the Debye temperature. Cahill's model gives the conductivity of a glass, and Slack's formula a rough one for the crystal, with no scattering calculated and the anharmonicity guessed from Poisson's ratio. In our test on 51 measured crystals, with r²SCAN's elastic constants, Slack's was typically off by a factor of 2.6, either way. The ground state's own program gives the stresses. Our own scripts fit the elastic constants to them, and apply the published formulas."}, "structure": {"cell": {"a": 5.99}, "sites": [["Pt", "4a", 0, 0, 0], ["As", "8c", 0.3838, 0.3838, 0.3838]], "relaxed_in": "r²SCAN+rVV10", "starting_structure": "a measured one from the Crystallography Open Database"}, "values": {"longitudinal_sound_speed_of_a_polycrystal_in_km/s": 5.25, "shear_sound_speed_of_a_polycrystal_in_km/s": 3.08, "Debye_mean_of_the_sound_speeds_in_km/s": 3.4, "highest_sound_speed_in_any_direction_in_km/s": 5.67, "lowest_sound_speed_in_any_direction_in_km/s": 2.78, "acoustic_impedance_of_a_polycrystal_in_MRayl": 56.0, "Debye_temperature_from_the_elastic_constants_in_K": 387, "least_lattice_thermal_conductivity_at_300_K_by_Cahill's_model_in_W/(m_K)": 0.84, "lattice_thermal_conductivity_at_300_K_by_Slack's_formula_in_W/(m_K)": 17.3}, "notes_on_the_results": {"notes": ["Sound, from the elastic constants by the DFT code's r²SCAN+rVV10: in a polycrystal 5.25 km/s lengthwise and 3.08 in shear, from a bulk modulus of 159 GPa, a shear modulus of 101 GPa and a density of 10.66 g/cm³. Its acoustic impedance is 56.0 MRayl.", "The three waves' speeds in km/s are 5.67, 2.78 and 2.78 along a. Over all directions they range from 2.78 to 5.67.", "Debye temperature: 387 K, from a mean speed of 3.40 km/s, which is over the single crystal's directions and weights the slowest waves most.", "Cahill's model gives 0.84 W/(m K) at 300 K for the conductivity that its lattice would have as a glass, which is roughly the least that it could have.", "Slack's formula gives 17 W/(m K) at 300 K, for 12 atoms in the primitive cell and a Grüneisen parameter of 1.44, which is only guessed from Poisson's ratio, 0.24. No scattering of phonons was calculated."]}, "run_times": {"this_calculation": ["r²SCAN+rVV10 relaxation in a fixed cell for the elastic constants, 2 runs (12 atoms, 12×12×12 k-mesh, 4 steps): 5.5 to 5.6 min each on 16 vCPUs (Intel Xeon)."]}}